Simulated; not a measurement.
{"material": "amorphous Si₅₄Mg₄₀B₆ oxide", "nominal_atomic_percent": {"B": 2.33, "Mg": 15.56, "O": 61.09, "Si": 21.01}, "how_its_cells_were_made": "The learned potential PET-MAD-S 1.6 cooled 6 melts of about 99 atoms (starting temperature 4100 to 4500 K) at 110 to 120 K/ps, with its pressure corrected to DFT's, to 45% of their starting temperature, and then to 300 K in a few ps. VASP, in r²SCAN+rVV10 without spin, then relaxed each glass's atoms and volume at 0 K. Springs kept the hot anions from pairing. So fast a quench leaves more disorder than a real glass has, and the composition may really crystallise or unmix.", "cell": "Number 1 of 6. One cell's values scatter about the glass's.", "atoms_in_the_cell": {"B": 2, "Mg": 16, "O": 61, "Si": 21}, "structure": {"method": "A learned potential's quench, last relaxed in r²SCAN+rVV10 by our DFT code.", "cubic_cell_side_angstrom": 10.732, "positions_angstrom": {"B": [[10.32, 8.7, 4.21], [6.49, 8.57, 9.9]], "Mg": [[0.02, 6.43, 3.54], [0.33, 6.82, 6.79], [7.37, 0.47, 8.36], [5.59, 8.08, 2.24], [9.6, 2.12, 9.01], [7.36, 7.99, 7.5], [0.85, 4.97, 9.82], [2.95, 5.19, 6.22], [5.69, 7.03, 4.97], [5.77, 2.8, 10.52], [3.24, 1.57, 0.3], [2.56, 4.28, 1.3], [8.45, 0.16, 5.33], [4.52, 3.97, 3.87], [7.11, 2.82, 3.2], [4.19, 4.58, 9.53]], "O": [[1.84, 1.17, 4.41], [3.48, 5.17, 2.73], [6.5, 7.23, 9.61], [1.2, 7.98, 0.73], [7.29, 2.83, 1.3], [6.83, 9.4, 8.93], [2.94, 3.48, 5.13], [4.65, 2.5, 8.76], [3.06, 1.44, 6.79], [10.07, 2.84, 2.77], [4.66, 8.6, 6.22], [6.43, 4.63, 3.27], [7.1, 9.63, 6.23], [0.83, 9.7, 9.22], [2.42, 9.39, 4.87], [5.2, 2.13, 3.34], [5.15, 0.86, 0.3], [6.7, 3.82, 6.68], [10.4, 10.1, 0.74], [3.09, 0.4, 9.23], [6.52, 6.48, 6.7], [0.12, 4.77, 4.54], [4.37, 5.09, 7.71], [2.61, 5.83, 10.41], [2.35, 7.1, 6.22], [5.66, 10.23, 2.51], [8.5, 3.33, 4.75], [1.13, 4.99, 7.05], [5.25, 0.24, 7.56], [7.36, 0.9, 3.93], [9.74, 2.12, 0.35], [5.01, 0.06, 4.97], [3.9, 3.38, 0.32], [0.56, 4.33, 0.92], [8.94, 5.32, 2.99], [8.12, 1.54, 6.73], [7.62, 2.02, 9.62], [0.35, 6.61, 9.0], [1.73, 7.05, 3.14], [9.31, 8.38, 9.98], [0.71, 2.43, 6.31], [7.0, 7.23, 3.48], [7.71, 0.28, 0.88], [6.15, 4.68, 9.96], [9.36, 3.76, 7.22], [10.55, 10.06, 4.56], [10.31, 7.7, 5.06], [6.1, 8.98, 0.45], [9.32, 0.17, 9.02], [3.12, 8.48, 9.77], [1.57, 2.02, 1.29], [1.53, 10.02, 2.54], [2.56, 9.45, 7.37], [8.66, 5.82, 9.81], [7.11, 6.23, 1.2], [10.21, 8.41, 2.82], [4.35, 7.57, 3.71], [4.84, 5.27, 5.32], [3.72, 7.45, 1.36], [9.17, 7.35, 7.57], [0.46, 3.25, 8.85]], "Si": [[10.09, 9.8, 9.9], [0.5, 9.09, 1.69], [8.11, 3.13, 6.37], [7.11, 5.87, 10.35], [6.15, 10.56, 0.96], [2.38, 9.66, 8.93], [2.19, 2.18, 5.63], [9.68, 4.04, 3.81], [2.62, 7.39, 0.14], [5.52, 10.0, 6.26], [0.29, 3.67, 7.28], [5.77, 0.68, 3.7], [4.02, 1.25, 8.06], [9.55, 7.02, 9.1], [1.44, 10.4, 4.11], [3.24, 6.76, 2.87], [7.35, 5.82, 2.78], [8.12, 1.8, 0.44], [2.98, 8.54, 6.11], [5.65, 5.12, 6.73], [0.18, 2.8, 1.34]]}}, "density": {"method": "The volume that VASP's r²SCAN+rVV10 gave after the learned potential's quench.", "known_error": "It was 4% from the measured density (root mean square) in 45 oxide glasses and dense films.", "g_per_cm3": 2.65}, "thermal_conductivity": {"method": "Calculated by the harmonic theory of Allen and Feldman, in r²SCAN+rVV10 without spin, by our plane-wave PAW DFT code. That relaxed the cell's atoms again at its volume, to 0.003 eV/Å, and found its force constants by perturbation theory, at 500 eV and Γ. They were interpolated to 4×4×4 wavevectors, with the long-ranged forces of the Born charges. A mode's diffusivity sums its couplings to the others by the heat flux, and we gave that sum's delta function a Gaussian's standard deviation of 1.4 meV, which is four spacings of the lower half of the modes. The modes have Bose–Einstein statistics, and the structure is frozen at every temperature. Anharmonicity, the long free paths of sound waves, any electrons' heat and a film's interfaces are left out.", "known_error": "It usually reads low, and it failed its check on films. For about 55 bulk oxide glasses at room temperature, it gave a median 0.8 of the measured value, and 0.65 to 1.1 for eight in ten. About a quarter of those were measured as diffusivities, which we multiplied by our own heat capacities. For 19 oxide and nitride films the median was 0.8 too, but that range was 0.5 to 1.6, and it predicted the changes between one laboratory's films no better than assuming none. In–Zn and In–Ga–Zn oxides read 0.45 to 0.75, and no oxide of Hf or Zr could be checked. Other temperatures are nearly unchecked, and the cold values can be much lower still, as Si₃N₄'s was at 100 K.", "at_300_k_w_per_m_k": 1.02, "along_x_y_and_z_at_300_k_w_per_m_k": [0.982, 1.03, 1.06], "by_temperature_w_per_m_k": {"100 K": 0.497, "150 K": 0.708, "200 K": 0.852, "250 K": 0.951, "300 K": 1.02, "400 K": 1.11, "500 K": 1.17, "600 K": 1.2}}, "dielectric_response": {"method": "Perturbation theory in r²SCAN+rVV10 by our DFT code, on a shifted 2×2×2 mesh, with the ions' part from the harmonic modes at Γ. One soft mode can dominate that part in a cell.", "known_error": "These weren't themselves checked against measurements. In 356 oxide cells both constants were a median 2% above those of a method in VASP, whose static constant erred by about 25% against measured oxides. That one was 1.6 to 1.8 times too high for five of nine films with much La or Zr, and only 0.4 to 0.6 of the four highest measured constants, those of Nb₂O₅, SrTa₂O₆, LaLuO₃ and a bismuth borate.", "electronic_dielectric_constant": 2.48, "static_dielectric_constant": 6.25, "mean_born_charges_e": {"B": 2.03, "Mg": 2.02, "O": -1.67, "Si": 3.11}}, "run_times": ["r²SCAN+rVV10 relaxation, perturbation theory with a field and Allen–Feldman sums in our DFT code (100 atoms): 439 s on 16 vCPUs (AMD EPYC)."]}